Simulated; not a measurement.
{"formula": "Bi4Si3O12", "space_group": "I-43d", "property": "the elastic constants, and the bulk, shear and Young's moduli", "method": {"name": "small strains, starting from the crystal as relaxed in MS2", "program": "VASP 6.6.1", "run_in": "MS2", "as_run": ["VASP strained the relaxed crystal, in MS2."], "in_general": "The cell is strained slightly along each independent direction, its atoms are relaxed, and the elastic constants are read from the stresses, in the ground state's own method and magnetic order. The moduli are Hill's means for a dense polycrystal at 0 K. They say how a perfect crystal gives at first, and nothing of when it yields or breaks. Our DFT code, VASP or ABINIT gives the forces and stresses, and our own scripts fit the constants to them. Outside our DFT code they also relax the atoms, and they correct VASP's stress for its cutoff."}, "notes": ["VASP strained the relaxed crystal, in MS2."], "structure": {"cell": {"a": 10.278}, "sites": [["Bi", "16c", 0.0829, 0.0829, 0.0829], ["Si", "12a", 0.375, 0, 0.25], ["O", "48e", 0.0387, 0.1187, 0.689]], "relaxed_in": "MS2", "starting_structure": "a measured one from the Crystallography Open Database"}, "values": {"bulk_modulus_in_GPa": 64, "shear_modulus_in_GPa": 54, "Young's_modulus_in_GPa": 127}, "notes_on_the_results": {"notes": ["Elastic constants in GPa (atoms relaxed under strains of about 1%): C₁₁ = 141, C₁₂ = 26.1, C₄₄ = 52.0.", "A polycrystal, by Hill's mean: bulk modulus 64.4 GPa, shear modulus 54.1 GPa, Young's modulus 127 GPa, Poisson's ratio 0.17."]}, "run_times": {"this_calculation": ["The learned potential PET-OMat, finite-difference Hessian to precondition DFT's relaxation, 3 runs (38 atoms): 12 to 19 s each on 4 vCPUs (AMD EPYC), summing to 50 s.", "VASP, MS2 relaxation in a fixed cell for the elastic constants, 3 runs (38 atoms, 32 k-points, 4 steps): 12 to 28 min each on 16 vCPUs (AMD EPYC), summing to 65 min.", "Together these used 17 vCPU-hours."]}}